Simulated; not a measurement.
{"formula": "NaCu2CoF6", "space_group": "P1", "property": "band gap", "method": {"name": "HSE06, without phonons or spin–orbit coupling", "program": "dft", "known_error": "In our tests on 44 magnetic insulators of 3d metals, HSE06 missed the measured gap, mostly an edge of absorption, by 0.7 eV on average, and was usually too wide."}, "notes": ["The least direct gap is taken within one spin.", "HSE06's band edges were sought on its k-mesh, at points where the ground state's bands lie at or near their edges, and where its own levels pointed to a narrower gap. So a place that symmetry doesn't fix is usually taken from those bands, and is only rough.", "HSE06 can hold up moments and open a false gap in a compound that is really a metal, as many with one d electron or a mixed valence are.", "Coordinates of k are in the reciprocal axes of the conventional cell.", "The remaining notes are on the crystal's structure and ground state.", "r²SCAN+U can choose the wrong magnetic order, or give one to a crystal that really has none."], "caution": "The crystal's structure or ground state is in some doubt; see the notes after the results.", "values": {"band_gap_eV": 0.26, "gap_type": "indirect", "valence_top_at": "near k = (0, 0.2, 0.2)", "conduction_bottom_at": "near k = (0.31, 0.05, −0.19)", "least_direct_gap_eV": 0.29, "least_direct_gap_at": "near k = (0.28, 0.03, −0.19)", "sizes_of_the_largest_moments_within_atomic_spheres_μB": {"Co": 2.64, "Cu": 0.62}}, "structure": {"cell": {"a": 5.343, "b": 5.332, "c": 5.642, "alpha": 64.6, "beta": 62.66, "gamma": 61.61}, "sites": [["Na", "1a", 0, 0, 0], ["Cu", "1a", 0.2894, 0.2967, 0.1285], ["Cu", "1a", 0.8056, 0.7971, 0.6107], ["Co", "1a", 0.4896, 0.4942, 0.5284], ["F", "1a", 0.1067, 0.4096, 0.8372], ["F", "1a", 0.1914, 0.8713, 0.3595], ["F", "1a", 0.4348, 0.7095, 0.7874], ["F", "1a", 0.558, 0.2396, 0.311], ["F", "1a", 0.6723, 0.0989, 0.8077], ["F", "1a", 0.8884, 0.5696, 0.3418]], "relaxed_in": "r²SCAN+U (U = 2.3 eV on Co)", "starting_structure": "a calculated one from the Alexandria database"}, "ground_state": {"method": "r²SCAN+U", "program": "dft", "energy_above_hull_meV_per_atom": 85, "band_gap_eV": 0.0, "magnetic_order": "ferromagnetic", "kind_of_order_is_decided_in_this_method": false}, "notes_on_the_results": {"notes": ["Both edges belong to the minority spin.", "The remaining notes are on the crystal's structure and ground state.", "The magnetic order is undecided, since the lowest states are too close to rank with confidence.", "The crystal comes out as a metal with its U, which suits insulators: a U favours moments, and an order of charges or orbitals that would open a gap can be missed."]}, "run_times": {"this_property": ["HSE06 single point with band energies, 5 runs (10 atoms, 5×5×5 k-mesh, spin-polarised): from 2.0 min to 3.2 min (both of those: bands at 15 k-points) on 16 vCPUs (Intel Xeon), summing to 13 min.", "PBEsol+U single point, 2 runs (10 atoms, 3×3×3 k-mesh, spin-polarised): 8 s each on 4 vCPUs (Intel Xeon).", "PBEsol+U search for the lowest filling of the orbitals (10 atoms, 3×3×3 k-mesh, spin-polarised, light settings): 1.8 min on 4 vCPUs (Intel Xeon).", "Together these used 3.5 vCPU-hours."]}}